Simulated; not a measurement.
{"formula": "MgW2O6", "space_group": "Pmn2_1", "property": "phonon spectrum", "method": {"name": "harmonic phonons by finite displacements in r²SCAN+U", "program": "The DFT code for the forces and phonopy 4.13 for the dynamical matrices, with our own scripts for the force constants, their interpolation and the sums", "known_error": "In our tests of r²SCAN on magnetic insulators, mostly with a U, the highest optical frequency at Γ, without any longitudinal shift, was typically 1% from the measured one and at worst 35% (17 crystals), and the entropy, which lacks the spins' part, up to 22% too low (4). Those tests had phonopy's usual interpolation, and not this one, which hasn't been tested against measurement. It's least sure for the softest sound waves, which it can make too stiff or too soft, and so for the displacements, above all in layers, chains or molecules."}, "notes": ["The force constants are from frozen waves at 8 distinct wavevectors, on a superlattice that is at least 10 Å across.", "The LO–TO splitting is from Born charges and ε∞ found by perturbation theory with PBEsol+U, on the crystal as relaxed in PBEsol+U, with a U of 6.2 eV on W, so the longitudinal modes and the highest frequency are less sure than the rest.", "The optical frequencies at Γ are without the shift of the longitudinal modes.", "The sums over the modes are given whether or not the crystal survives to each temperature, and leave out anharmonicity, thermal expansion and the spins' part.", "An instability between the calculated wavevectors could be missed, as could a weak one to a uniform strain.", "The Debye temperature is that of a Debye spectrum with the same mean frequency, and can lie far from the usual one, which rests on the sound waves.", "Wavevectors q are in the reciprocal axes of the conventional cell.", "The values leave out spin–orbit coupling.", "The remaining notes are on the crystal's structure and ground state.", "The gap in r²SCAN+U may be too narrow, but a U on Mo or W can also open a gap in a crystal that is really a metal.", "The magnetic orders were compared without spin–orbit coupling, which is strong on W, and can change which is lowest.", "r²SCAN+U can choose the wrong magnetic order, or give one to a crystal that really has none.", "A U can give moments to a compound with one d electron that really has none, as it does the metal SrVO₃, and VO₂, whose ions really pair."], "caution": "The crystal's structure or ground state is in some doubt; see the notes after the results.", "values": {"has_imaginary_modes": false, "highest_frequency_cm-1": 869, "optical_frequencies_at_gamma_cm-1": [81, 85, 107, 148, 153, 156, 174, 193, 198, 205, 217, 227, 246, 247, 263, 266, 268, 275, 278, 287, 290, 294, 308, 311, 324, 327, 341, 342, 354, 378, 405, 413, 415, 422, 439, 446, 448, 458, 489, 513, 544, 580, 585, 592, 622, 651, 692, 693, 817, 857, 864], "highest_longitudinal_frequency_at_gamma_cm-1": 869, "frequencies_at_zone_boundary_cm-1": {"q = (1/2, 0, 0)": [56, 56, 61, 61, 135, 135, 141, 141, 167, 167, 191, 191, 203, 203, 233, 233, 245, 245, 264, 264, 278, 278, 296, 296, 312, 312, 331, 331, 342, 342, 356, 356, 409, 409, 410, 410, 441, 441, 443, 443, 472, 472, 585, 585, 593, 593, 619, 619, 672, 672, 799, 799, 862, 862], "q = (0, 1/2, 0)": [69, 75, 103, 117, 134, 137, 147, 150, 160, 163, 166, 179, 192, 217, 234, 235, 247, 267, 277, 279, 282, 284, 284, 296, 302, 317, 331, 333, 339, 345, 349, 379, 386, 387, 403, 405, 429, 439, 440, 444, 487, 489, 523, 534, 548, 571, 643, 652, 706, 710, 811, 817, 855, 856], "q = (0, 1/2, 1/2)": [78, 78, 87, 87, 103, 103, 154, 154, 158, 158, 198, 198, 238, 238, 241, 241, 255, 255, 273, 273, 287, 287, 294, 294, 307, 307, 326, 326, 350, 350, 367, 367, 384, 384, 393, 393, 439, 439, 455, 455, 485, 485, 531, 531, 581, 581, 627, 627, 672, 672, 823, 823, 836, 836], "q = (0, 0, 1/2)": [79, 79, 106, 106, 127, 127, 152, 152, 160, 160, 178, 178, 243, 243, 246, 246, 252, 252, 261, 261, 285, 285, 294, 294, 300, 300, 327, 327, 346, 346, 366, 366, 386, 386, 390, 390, 443, 443, 461, 461, 480, 480, 527, 527, 595, 595, 644, 644, 683, 683, 823, 823, 834, 834], "q = (1/2, 1/2, 1/2)": [87, 87, 96, 96, 124, 124, 142, 142, 154, 154, 198, 198, 230, 230, 248, 248, 253, 253, 275, 275, 284, 284, 290, 290, 311, 311, 343, 343, 348, 348, 373, 373, 389, 389, 402, 402, 426, 426, 444, 444, 483, 483, 571, 571, 594, 594, 616, 616, 671, 671, 817, 817, 836, 836], "q = (1/2, 0, 1/2)": [103, 103, 108, 108, 129, 129, 147, 147, 162, 162, 172, 172, 236, 236, 251, 251, 259, 259, 267, 267, 281, 281, 284, 284, 308, 308, 325, 325, 352, 352, 369, 369, 387, 387, 406, 406, 435, 435, 453, 453, 476, 476, 562, 562, 606, 606, 640, 640, 683, 683, 814, 814, 837, 837], "q = (1/2, 1/2, 0)": [111, 111, 122, 122, 127, 127, 145, 145, 153, 153, 160, 160, 209, 209, 249, 249, 256, 256, 263, 263, 291, 291, 293, 293, 310, 310, 321, 321, 352, 352, 369, 369, 394, 394, 405, 405, 428, 428, 437, 437, 481, 481, 555, 555, 586, 586, 643, 643, 708, 708, 807, 807, 854, 854]}, "dispersion_cm-1": {"(ζ, 0, 0)": {"ζ = 0": [0, 0, 0, 82, 85, 107, 148, 153, 156, 174, 198, 199, 205, 217, 227, 246, 263, 266, 267, 268, 275, 287, 290, 294, 300, 311, 322, 324, 327, 341, 342, 378, 404, 405, 415, 422, 439, 439, 446, 448, 458, 489, 513, 580, 584, 592, 622, 651, 664, 693, 783, 817, 857, 869], "ζ = 1/4*": [30, 31, 75, 79, 79, 123, 143, 148, 170, 177, 186, 192, 206, 213, 227, 248, 253, 254, 256, 273, 275, 283, 292, 302, 307, 308, 324, 328, 333, 345, 347, 370, 406, 406, 414, 419, 432, 444, 445, 452, 456, 484, 546, 582, 587, 592, 617, 652, 658, 686, 787, 811, 858, 867], "ζ = 1/2": [56, 56, 61, 61, 135, 135, 141, 141, 167, 167, 191, 191, 203, 203, 233, 233, 245, 245, 264, 264, 278, 278, 296, 296, 312, 312, 331, 331, 342, 342, 356, 356, 409, 409, 410, 410, 441, 441, 443, 443, 472, 472, 585, 585, 593, 593, 619, 619, 672, 672, 799, 799, 862, 862]}, "(0, ζ, 0)": {"ζ = 0": [0, 0, 0, 81, 85, 107, 148, 153, 158, 174, 193, 200, 205, 217, 227, 247, 258, 266, 266, 268, 277, 287, 290, 291, 298, 308, 311, 324, 341, 342, 354, 378, 378, 405, 413, 422, 439, 444, 448, 453, 462, 498, 513, 544, 580, 585, 592, 651, 692, 693, 817, 826, 864, 866], "ζ = 1/4*": [41, 62, 80, 85, 111, 113, 148, 162, 163, 175, 182, 198, 201, 202, 230, 243, 247, 259, 269, 282, 284, 285, 292, 296, 298, 306, 319, 335, 337, 345, 360, 363, 389, 404, 408, 411, 432, 442, 444, 448, 473, 496, 517, 540, 565, 582, 611, 660, 691, 701, 814, 819, 861, 861], "ζ = 1/2": [69, 75, 103, 117, 134, 137, 147, 150, 160, 163, 166, 179, 192, 217, 234, 235, 247, 267, 277, 279, 282, 284, 284, 296, 302, 317, 331, 333, 339, 345, 349, 379, 386, 387, 403, 405, 429, 439, 440, 444, 487, 489, 523, 534, 548, 571, 643, 652, 706, 710, 811, 817, 855, 856]}, "(0, 0, ζ)": {"ζ = 0": [0, 0, 0, 81, 85, 107, 150, 153, 156, 188, 193, 198, 217, 227, 228, 246, 247, 263, 267, 275, 277, 287, 290, 294, 295, 308, 324, 327, 334, 341, 342, 354, 405, 411, 413, 415, 424, 446, 446, 458, 471, 489, 513, 544, 580, 585, 622, 651, 658, 692, 807, 817, 857, 864], "ζ = 1/4*": [42, 62, 82, 98, 104, 106, 148, 150, 173, 175, 195, 202, 214, 220, 245, 247, 248, 267, 271, 272, 279, 288, 292, 296, 296, 306, 319, 328, 331, 352, 352, 355, 387, 396, 407, 409, 432, 450, 451, 460, 475, 486, 521, 535, 586, 593, 628, 655, 664, 688, 809, 816, 846, 857], "ζ = 1/2": [79, 79, 106, 106, 127, 127, 152, 152, 160, 160, 178, 178, 243, 243, 246, 246, 252, 252, 261, 261, 285, 285, 294, 294, 300, 300, 327, 327, 346, 346, 366, 366, 386, 386, 390, 390, 443, 443, 461, 461, 480, 480, 527, 527, 595, 595, 644, 644, 683, 683, 823, 823, 834, 834]}}, "density_of_states": {"bin_width_cm-1": 50, "percent_of_modes": [0, 5, 8, 9, 7, 15, 11, 9, 9, 5, 2, 5, 3, 4, 0, 0, 5, 2]}, "mean_frequency_cm-1": 370, "mean_frequency_by_element_cm-1": {"Mg": 278, "W": 187, "O": 446}, "debye_temperature_of_the_mean_frequency_K": 709, "widest_gap_cm-1": 73, "branch_groups": [{"branches": 42, "range_cm-1": [0, 498], "kinetic_energy_percent": {"O": 58, "W": 28, "Mg": 14}}, {"branches": 8, "range_cm-1": [513, 710], "kinetic_energy_percent": {"O": 98}}, {"branches": 4, "range_cm-1": [783, 869], "kinetic_energy_percent": {"O": 98}}], "zero_point_energy_meV_per_atom": 68.7, "vibrational_free_energy_meV_per_atom": {"50 K": 69, "100 K": 67, "200 K": 59, "298 K": 44, "600 K": -39, "1000 K": -203}, "vibrational_entropy_J_per_K_mol_atoms": {"50 K": 1.0, "100 K": 4.0, "200 K": 11.6, "298 K": 18.4, "600 K": 33.2, "1000 K": 45.3}, "isochoric_heat_capacity_J_per_K_mol_atoms": {"50 K": 2.3, "100 K": 7.2, "200 K": 14.9, "298 K": 18.9, "600 K": 23.0, "1000 K": 24.2}, "isochoric_specific_heat_at_298_K_J_per_g_K": 0.348, "mean_on_site_force_constant_N_per_m": {"Mg": 122, "W": 535, "O": 223}, "rms_displacement_along_one_axis_at_298_K_Å": {"Mg": 0.082, "W": 0.053, "O": 0.077}, "rms_displacement_along_one_axis_at_0_K_Å": {"Mg": 0.053, "W": 0.026, "O": 0.055}, "rms_displacement_by_axis_at_298_K_Å": {"Mg": {"a": 0.086, "b": 0.081, "c": 0.08}, "W": {"a": 0.053, "b": 0.052, "c": 0.055}, "O": {"a": 0.075, "b": 0.077, "c": 0.08}}}, "structure": {"cell": {"a": 7.517, "b": 5.439, "c": 5.093}, "sites": [["Mg", "2a", 0, 0.1779, 0], ["W", "4b", 0.2463, 0.7412, 0.0185], ["O", "2a", 0, 0.2707, 0.387], ["O", "2a", 0, 0.7946, 0.1304], ["O", "4b", 0.1824, 0.4463, 0.8584], ["O", "4b", 0.1914, 0.9839, 0.7499]], "relaxed_in": "r²SCAN+U (U = 3 eV on W)", "starting_structure": "a calculated one from the Alexandria database"}, "ground_state": {"method": "r²SCAN+U", "program": "dft", "energy_above_hull_meV_per_atom": 133, "magnetic_order": "antiferromagnetic"}, "notes_on_the_results": {"notes": ["For the interpolation, each force constant, apart from the dipoles' part, which is summed by Ewald's method, is shared among its pair's periodic images, with weights that fall as the seventh power of their distance, and the shares are then adjusted to meet Born and Huang's conditions of rotational invariance and zero stress. That leaves the modes at the superlattice's own wavevectors as they were calculated.", "The zone's boundary is listed only where a wave doubles the cell. The softest mode there has 81% of its kinetic energy on W and 15% on O.", "The forces are those of its calculated antiferromagnetic order at 0 K.", "The dispersion's lines are in the reciprocal axes of the conventional cell, and run from Γ up to the wave that doubles the primitive cell. A point with * is interpolated, which is least sure for the lowest branches, and can make a real mode imaginary, or an imaginary one real. At ζ = 0 the longitudinal modes have their shift for that direction.", "The remaining notes are on the crystal's structure and ground state.", "Against the structure on which the magnetic orders were first compared, the lowest one's relaxation strains the crystal by up to 1.4% and shifts atoms by up to 0.07 Å."]}, "run_times": {"this_property": ["r²SCAN+U single point, 135 runs (spin-polarised): from 45 s (18 atoms, 256 k-points) to 4.5 min (36 atoms, 128 k-points) on 16 vCPUs, summing to 4.8 h.", "PBEsol+U single point, 4 runs (18 atoms, spin-polarised): from 14 s (24 k-points, light settings) to 29 s (54 k-points) on 4 vCPUs (AMD EPYC), summing to 85 s.", "PBEsol+U single point (18 atoms, 200 k-points, spin-polarised): 23 s on 16 vCPUs (AMD EPYC).", "PBEsol+U search for the lowest filling of the orbitals, 2 runs (18 atoms, 18 k-points, spin-polarised, light settings): 18 to 85 s each on 4 vCPUs (AMD EPYC).", "PBEsol+U relaxation (18 atoms, 54 k-points, spin-polarised, 7 steps): 22 s on 16 vCPUs (AMD EPYC).", "PBEsol+U single point with band energies, 3 runs (18 atoms, 200 k-points, spin-polarised): from 28 s (bands at 59 k-points) to 44 s (bands at 40 k-points) on 16 vCPUs (AMD EPYC), summing to 1.9 min.", "PBEsol+U DFPT permittivity and Born charges with their ground state (18 atoms, 72 k-points, 288-point k-mesh for the field's response in a reduced basis, spin-polarised): 5.6 min on 16 vCPUs (AMD EPYC).", "phonopy, phonon spectrum and thermal properties from given force constants (18 atoms): 5 s on 4 vCPUs (AMD EPYC).", "phonopy, phonon spectrum and thermal properties from given force constants (18 atoms): 25 s on 1 vCPU (Intel Xeon).", "phonopy, phonon density of states from given force constants (18 atoms): 6 s on 1 vCPU (Intel Xeon).", "phonopy, phonon dispersion from given force constants (18 atoms): 1 s on 1 vCPU (Intel Xeon).", "Together these used 80 vCPU-hours."]}}